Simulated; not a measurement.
{"formula": "CoGe13Si17P", "space_group": "P1", "property": "orbital make-up of the electronic states", "method": {"name": "r²SCAN, with Löwdin's projections of the states", "program": "our DFT code", "known_error": "In our tests on 61 crystals, our DFT code and VASP agreed within 0.05 eV on a centre and 1 point on a share nine times in ten, but another choice of orbitals often changes a share by 10 to 60% of itself, and typically moves a centre by 0.1 eV, or by 0.3 for an early metal's d and 0.7 for a metal's p."}, "notes": ["Our DFT code projects the states on free atoms' orbitals, made orthogonal by Löwdin's method, and our own script averages over energy, so counts and shares are approximate.", "A shell's centre is the mean energy of the middle 80% of its filled states, over all its element's atoms, and its marks are the means around their 10% and 90% points. Its count includes its share of the bonds, so a formally empty shell has one too.", "The shares of the highest filled and the lowest empty state are means over any states that are degenerate with them. Those within 0.3 eV can differ, since a flatter band nearby can outweigh that state.", "The rest of the states lies in shells that aren't named, such as most elements' outer s, or in no orbital, as between the atoms. Most metals' empty p shells aren't projected on, so their neighbours' counts and shares take in part of that weight.", "The remaining notes are on the crystal's structure and ground state.", "r²SCAN puts the magnetic metals Cr, Fe and Co too low in energy beside many of their compounds, so one that has been made can seem unstable, most of all where that element is among its competing phases.", "r²SCAN can choose the wrong magnetic order, or give one to a crystal that really has none."], "caution": "The crystal's structure or ground state is in some doubt; see the notes after the results.", "values": {"filled_shells": {"Co 3d": {"electrons_per_atom": 7.8, "centre_eV": -2.18, "lower_mark_eV": -3.8, "upper_mark_eV": -0.9}, "Ge 4s": {"electrons_per_atom": 1.3, "centre_eV": -9.28, "lower_mark_eV": -12.0, "upper_mark_eV": -4.9}, "Ge 4p": {"electrons_per_atom": 2.7, "centre_eV": -3.7, "lower_mark_eV": -9.0, "upper_mark_eV": -1.3}, "Si 3p": {"electrons_per_atom": 2.7, "centre_eV": -3.85, "lower_mark_eV": -8.9, "upper_mark_eV": -1.4}, "P 3p": {"electrons_per_atom": 3.6, "centre_eV": -4.22, "lower_mark_eV": -8.1, "upper_mark_eV": -1.7}}, "shares_within_0.3_eV_of_the_valence_band_top_percent": {"Si 3p": 41, "Ge 4p": 29, "Co 3d": 14, "Ge 4s": 4, "P 3p": 1, "the rest": 11}, "shares_within_0.3_eV_of_the_conduction_band_bottom_percent": {"Si 3p": 41, "Ge 4p": 20, "Co 3d": 17, "Ge 4s": 5, "P 3p": 1, "the rest": 15}, "shares_of_the_highest_filled_state_percent": {"Si 3p": 41, "Ge 4p": 33, "Co 3d": 9, "Ge 4s": 5, "P 3p": 1, "the rest": 11}, "shares_of_the_lowest_empty_state_percent": {"Si 3p": 38, "Ge 4p": 19, "Co 3d": 19, "Ge 4s": 6, "P 3p": 1, "the rest": 17}}, "structure": {"cell": {"a": 6.779, "b": 10.288, "c": 10.273, "alpha": 81.1, "beta": 70.92, "gamma": 83.66}, "sites": [["Co", "1a", 0.0101, 0.002, -0.002], ["Ge", "1a", 0.0252, 0.5104, 0.495], ["Ge", "1a", 0.0255, 0.3794, 0.8814], ["Ge", "1a", 0.0322, 0.1222, 0.6344], ["Ge", "1a", 0.1369, 0.191, 0.0283], ["Ge", "1a", 0.1468, 0.085, 0.3896], ["Ge", "1a", 0.1548, 0.334, 0.6412], ["Ge", "1a", 0.5229, 0.695, 0.4372], ["Ge", "1a", 0.5199, 0.1913, 0.9436], ["Ge", "1a", 0.5266, 0.5694, 0.8128], ["Ge", "1a", 0.5297, 0.0668, 0.3071], ["Ge", "1a", 0.6506, 0.1418, 0.7036], ["Ge", "1a", 0.6537, 0.2777, 0.3253], ["Ge", "1a", 0.6555, 0.653, 0.1951], ["Si", "1a", 0.0282, 0.7558, 0.7456], ["Si", "1a", 0.0264, 0.8825, 0.3655], ["Si", "1a", 0.0278, 0.265, 0.2506], ["Si", "1a", 0.033, 0.6401, 0.1167], ["Si", "1a", 0.1479, 0.7145, 0.5115], ["Si", "1a", 0.1513, 0.8467, 0.1266], ["Si", "1a", 0.1507, 0.5865, 0.8886], ["Si", "1a", 0.1539, 0.4668, 0.2583], ["Si", "1a", 0.1555, 0.9466, 0.7797], ["Si", "1a", 0.5229, 0.8286, 0.056], ["Si", "1a", 0.5227, 0.4495, 0.1835], ["Si", "1a", 0.5244, 0.9393, 0.6845], ["Si", "1a", 0.5283, 0.3195, 0.5635], ["Si", "1a", 0.6508, 0.5203, 0.5772], ["Si", "1a", 0.651, 0.3955, 0.9566], ["Si", "1a", 0.6587, 0.7754, 0.8248], ["Si", "1a", 0.6578, 0.8956, 0.4509], ["P", "1a", 0.6629, 0.017, 0.0728]], "relaxed_in": "r²SCAN", "starting_structure": "a calculated one from the Open Quantum Materials Database"}, "ground_state": {"method": "r²SCAN", "program": "our DFT code", "energy_above_hull_meV_per_atom": 88, "magnetic_order": "antiferromagnetic"}, "notes_on_the_results": {"notes": ["Energies are from the valence-band top, and states are counted down to −12 eV, or −17 for Ge 4s, Ge 4p, Si 3p and P 3p. A shell may have gaps between its marks, so its centre is a mean and needn't be a level. Weight in a distant band can pull a mark far out, and the centre too.", "The remaining notes are on the crystal's structure and ground state.", "Calculated moments can open a gap as narrow as this crystal's in one that is really a metal, as r²SCAN's do in TaSe₂, though a real gap may also be wider."]}, "run_times": {"this_property": ["Our DFT code, r²SCAN single point with density of states (64 atoms, 3×3×3 k-mesh, 180-point k-mesh for the density of states, spin-polarised): 83 min on 16 vCPUs (Intel Xeon)."]}}